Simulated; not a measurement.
{"step": "SiH3SiH* → SiH3* + SiH*", "face": "ZrSi₂(021)", "about": "Part of a network of reactions for the thermal atomic layer deposition of ZrSi2 on itself. The slab was cut from the crystal at rev-vdW-DF2's lattice (a = 3.698, b = 14.789, c = 3.674 Å), and is 8.9 Å thick, with its lowest 56% of atoms held and Si outermost. In rev-vdW-DF2 it had the lowest surface energy, by only 2.8%, of 36 endings of 9 low-index faces that aren't polar, each in its smallest cell, at chemical potentials midway between those of the film's equilibria with its two neighbouring solids. In rev-vdW-DF2's tests of this slab with Cl, CO and an adatom, a finer k-mesh than the energies' moved an energy of adsorption by up to 0.02 eV (1.3%), a wider cell (where the site was the same) by 0.03 eV (2.3%), and more held layers by 0.10 eV (7.1%), where the percentages are of those energies' mean size. By rev-vdW-DF2's static energies this ending would take up more Si even at the film's Si-poor limit, so a lone fragment here binds to a face that would probably be partly covered.", "method": "Plane-wave PAW DFT in our DFT code. rev-vdW-DF2 made the structures and vibrations, from starts that learned potentials proposed, and r²SCAN+rVV10, optB88-vdW and RPBE are single points on those structures. optB88-vdW is close kin to rev-vdW-DF2, so their agreement shows little, and RPBE has no dispersion, so it binds large fragments too weakly. A star marks what is adsorbed. Each fragment is alone in its cell on a clean face, where a film that grows is crowded and rough. Energies are electronic, with no zero-point energy unless they say so. The slab is Zr18Si36, with its lowest 30 atoms held, in a cell of 0.92 nm² by 25 Å, with a dipole correction. Its k-mesh is 2×2 shifted for structures and 3×3 for energies, which are extrapolated from a Gaussian smearing of 0.2 eV. Each energy had a search for lower electronic states. rev-vdW-DF2's also tested for a magnet, and the other methods have spin only where it found one. Wavenumbers are with the slab held still, so by the reduced mass the stretch of a bond to one of its atoms is too low, by up to about half where that atom is much the lighter. Reactants and products are each at their lowest found, and apart, from runs that aren't among those timed here. Atoms count as bonded within 1.22 times the sum of their covalent radii plus 0.1 Å, and hollows of different stacking aren't told apart.", "search": "The learned potential PET-MAD began 18 scans and 40 guesses with the bonds half made, and refined the lowest, which it also tried at 24 other places. Another learned potential climbed from 32 copies of the lowest tops. A second search began from a low pose of SiH3SiH* that DFT had relaxed. DFT tried 2 of the lowest paths, and a lower one may exist. Moves between sites and conformers are taken to be faster than the step. One calculator jumped between all these structures, which is the likely cause of any warning on its trajectory's energy.", "known_errors": ["Against 15 barriers of small molecules on Ru, Rh, Ir and NiAl, derived from measurements (three are those of functionals that match molecular beams, one of them RPBE), the mean absolute error was 0.41 eV (46% of the mean size) in rev-vdW-DF2, 0.50 (55%) in r²SCAN+rVV10, 0.35 (39%) in optB88-vdW and 0.16 (18%) in RPBE. On average rev-vdW-DF2 put the 7 from the gas 0.56 eV (77%) too low, the 5 splittings on the surface 0.29 eV (31%) too low and the 3 recombinations 0.28 eV (22%) too high. In rev-vdW-DF2, 29 differences between them of over 0.2 eV (0.87 on average) were 58% off, and 86% had the right sign. So rev-vdW-DF2 missed our pass mark (0.2 eV and 25%, with differences under 50% off and 85% right in sign). RPBE met it. Trends between faces are barely tested. No measured case had a halogen, a precursor or a large ligand, or was on Mo or a silicide.", "A random 162 steps were searched again on PET-MAD alone, about three times as hard and from another seed. In rev-vdW-DF2 its top was over 0.1 eV lower (about 14% of a typical barrier) in 24, and that much higher in 11. Only 10 of the lower ones were converged saddles that lead to the products, and those were at most 0.5 eV lower.", "As a test of the program alone, VASP made r²SCAN+rVV10 single points on the same structures for 1099 steps of smaller fragments without spin. Its barriers differed from our DFT code's by a mean 0.004 eV (0.6% of their mean size), and by at most 0.03."], "outcome": "The top is a saddle that was converged on DFT's forces, with a negative curvature along its mode. DFT relaxations from its two sides gave the structures before and after it. Those could stop at 0.05 eV/Å, so either may be a shelf and no true minimum.", "top_above_the_reactants_eV": {"rev-vdW-DF2": 0.54, "r²SCAN+rVV10": 0.53, "optB88-vdW": 0.56, "RPBE": 0.43, "range": "0.13 eV, 25% of their mean size (0.03 eV without RPBE)"}, "reaction_energy_eV": {"rev-vdW-DF2": -0.68, "r²SCAN+rVV10": -0.87, "optB88-vdW": -0.69, "RPBE": -0.78, "range": "0.19 eV, 25% of their mean size (0.19 eV without RPBE)", "signs": "agree"}, "rates": {"about": "By transition-state theory, at kT/h over the highest in free energy of the top and the two sides, with no tunnelling, diffusion or count of equivalent paths. Where two fragments meet, a constant is per site, and is to be multiplied by both coverages. The adsorbate's atoms vibrate harmonically on a rigid slab, with imaginary modes and those under 50 cm⁻¹ raised to that, which understates the entropy of what is loosely bound.", "°C": [200, 300, 400], "forward": {"rev-vdW-DF2_zero_point_change_to_the_top_eV": -0.02, "rev-vdW-DF2_prefactor_over_the_top_at_300_°C_per_s": "7.0e+12", "log10_rate_constant_per_s": {"rev-vdW-DF2": [7.3, 8.3, 9.0], "r²SCAN+rVV10": [7.4, 8.4, 9.1], "optB88-vdW": [7.1, 8.1, 8.9], "RPBE": [8.4, 9.3, 9.8], "range": [1.3, 1.2, 0.9], "range_without_RPBE": [0.3, 0.3, 0.2]}}, "backward": {"rev-vdW-DF2_zero_point_change_to_the_top_eV": -0.04, "rev-vdW-DF2_prefactor_over_the_top_at_300_°C_per_s": "3.8e+12", "log10_rate_constant_per_s": {"rev-vdW-DF2": [-0.1, 2.1, 3.7], "r²SCAN+rVV10": [-1.9, 0.6, 2.4], "optB88-vdW": [-0.4, 1.9, 3.5], "RPBE": [0.0, 2.3, 3.8], "range": [1.9, 1.7, 1.4], "range_without_RPBE": [1.8, 1.5, 1.3]}}}, "in_rev-vdW-DF2": {"apart": {"SiH3SiH*": "Si to 2 Si and 2 Zr; H to 1 Zr (×2); Si to 1 Si and 1 Zr", "SiH3*": "Si to 1 Si and 1 Zr; H to 1 Zr", "SiH*": "Si to 2 Si and 2 Zr"}, "along_the_path": {"before": {"eV_against_the_top_on_the_structures_mesh": -0.22, "parting_Si1–Si3_Å": 2.35, "bonded": "Si to 2 Si and 1 Zr; Si to 1 Zr; H to 1 Zr"}, "top": {"eV_against_the_top_on_the_structures_mesh": 0.0, "parting_Si1–Si3_Å": 2.57, "bonded": "Si to 2 Si and 1 Zr; Si to 1 Si and 1 Zr; H to 1 Zr"}, "after": {"eV_against_the_top_on_the_structures_mesh": -1.13, "parting_Si1–Si3_Å": 4.49, "bonded": "Si to 2 Si and 2 Zr; Si to 1 Si and 1 Zr; H to 1 Zr"}}, "at_the_top": {"bonds_to_the_slab_Å": {"Si1–Si(s)": [2.36, 2.58], "Si1–Zr(s)": [2.69], "Si3–Si(s)": [2.53], "Si3–Zr(s)": [3.0], "H5–Zr(s)": [2.05]}, "own_bonds_Å": {"Si1–H2": 1.51, "Si1–Si3": 2.57, "Si3–H4": 1.5, "Si3–H5": 1.59, "Si3–H6": 1.5}, "bader_charge_e": -0.36, "bader_charges_e": {"Si1": 0.43, "H2": -0.6, "Si3": 1.69, "H4": -0.61, "H5": -0.65, "H6": -0.63}, "work_function_eV": {"clean": 4.95, "with_it": 4.65}, "d_band_centre_of_the_bonded_atoms_when_clean_eV": 1.3, "largest_move_of_a_slab_atom_Å": 0.17, "wavenumbers_cm-1": "121i 103 144 196 255 286 301 396 440 465 609 762 868 1180 1617 2060 2069 2133", "structure_Å": "Si1 0.00 0.00 1.02; H2 0.27 -0.33 2.46; Si3 -0.84 2.36 1.57; H4 -1.93 1.84 2.46; H5 -1.68 3.60 1.02; H6 0.18 3.05 2.43; Zr(s) 1.17 -0.60 -1.33; Si(s) -1.57 -1.01 -0.42; Si(s) 0.55 1.99 -0.51; Zr(s) -1.73 3.57 -1.03"}}, "doubts": ["Some of these results are doubtful; see the notes after them."], "notes_on_the_results": {"doubts": ["SiH3SiH* is 0.14 eV higher in rev-vdW-DF2 in the lowest pose found with no bond past the usual limit."]}, "run_times": ["a search for a fragment's poses with the learned potential PET-MAD (60 atoms): 131 s on 16 vCPUs (AMD EPYC).", "a search for a step's saddles with the learned potential PET-MAD, 2 runs (60 atoms): 477 to 808 s each on 16 vCPUs (AMD EPYC, Intel Xeon).", "rev-vdW-DF2 search for a saddle and its ends in our DFT code, with the learned potential PET-MAD choosing the steps, 4 runs (60 atoms): 205 to 419 s each on 16 vCPUs (AMD EPYC, Intel Xeon).", "rev-vdW-DF2 relaxation of a slab in our DFT code (54 atoms): 18 s on 16 vCPUs (AMD EPYC).", "rev-vdW-DF2 single point on a slab in our DFT code, with a search for lower electronic states, 3 runs (54 to 60 atoms): 11 to 98 s each on 16 vCPUs (AMD EPYC).", "r²SCAN+rVV10 single point on a slab in our DFT code, with a search for lower electronic states, 2 runs (54 to 60 atoms): 100 to 105 s each on 16 vCPUs (Intel Xeon).", "optB88-vdW single point on a slab in our DFT code, with a search for lower electronic states, 2 runs (54 to 60 atoms): 39 to 50 s each on 16 vCPUs (AMD EPYC, Intel Xeon).", "RPBE single point on a slab in our DFT code, with a search for lower electronic states, 2 runs (54 to 60 atoms): 16 to 35 s each on 16 vCPUs (AMD EPYC).", "searches for saddles and their ends with a learned potential, and not DFT (60 atoms): 14 s on one shared H100.", "rev-vdW-DF2 force constants of an adsorbate by finite differences in our DFT code (60 atoms): 408 s on 16 vCPUs (Intel Xeon)."]}